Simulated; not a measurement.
{"subject": "Segregation of Zr in place of Cu to the coincidence interface of Al-terminated θ-CuAl2(001) with two sheets of graphene", "series": ["Guests in place of Cu at the coincidence interface of Al-terminated θ-CuAl2(001) with two sheets of graphene, in which the guest changes", "Zr in place of Cu at the interfaces of CuAl2 (θ phase), in which the other material or the faces that meet changes"], "method": "Plane-wave PAW r²SCAN+rVV10, at a cutoff of 450 eV, with no spin–orbit coupling, zero-point energy or entropy. The periodic cell has 170 sites and one guest for every 1.08 nm² of the interface, 8.5 Å from its images. Its size is fixed, and its second interface, whose atoms are held, is 13.3 Å away across the CuAl2. The learned potential PET-MAD proposed forms at the interface from 32 starts. r²SCAN+rVV10 relaxed 5 of those forms, mostly the likeliest to be lowest. The perfect crystal, in a cell of 96 sites, was searched likewise. Throughout, the perfect crystal included, the guest replaces one Cu atom. It may prefer another sort of site, which isn't compared here. A guest beside a vacancy wasn't tried, and a large one may lie lower there. Nor was it tried on the sites of the C or inside that, where it may lie lower. Relaxations ran to 0.015 eV/Å, looser than the program's default, on 5 k-points with a Gaussian smearing of 0.25 eV. Each energy is a single point on 27 k-points, at a smearing of 0.15 eV, with a search for lower electronic states, extrapolated to no smearing. In those the program solves a few k-points and interpolates to the rest, which isn't its default, and the search's trials take a coarser mesh. The other cells' meshes are about as dense. The other methods are such single points on r²SCAN+rVV10's lowest structures, scaled to their own volume of CuAl2: rev-vdW-DF2 (390 eV, lengths × 1.0121) and RPBE+D4 (390 eV, lengths × 0.9952). Neighbours are an element's atoms up to 1.25 times as far as its nearest. A Bader charge is left out where the program warned that the basins are ill-defined. A segregation energy is a form's energy less that of the guest's lowest form in the perfect crystal, so a negative one means that the interface binds it. Whether the guest would dissolve or precipitate isn't tested.", "known_errors": "In our tests on 6 cases at interfaces, twice the area moved the lowest segregation energy by 0.04 eV on average (8% of the mean size, and at most 0.11 eV), and the change in the work of separation by 0.07 eV on average (8% of the mean size, and at most 0.18 eV). Harder searches on other potentials found a form over 0.05 eV lower, in the bulk or at the interface, in none of 20 random cases, and on the faces in 4 of 20. None of those tests had a compound wire or SiO2. ", "lab_check": "Too few measurements could be compared to pass or fail our segregation energies at interfaces. Against the only one, a loosely measured enthalpy at Al's interface with Al₂O₃, r²SCAN bound the guest too weakly, by 57% of the measured size.", "clean_interface": {"method": "r²SCAN+rVV10", "surface_cells_of_wire_and_partner": [3, 20], "angle_between_their_shortest_lattice_vectors_deg": 15.0, "wire_strain_percent": 0, "partner_principal_strains_percent": [3.5, -0.4], "wire_thickness_A": 13.3, "partner_thickness_A": 6.5, "wire_atoms_in_a_full_layer": 18, "wire_atoms_added_at_the_interface": 0, "wires_outer_layers": [{"atoms": 12, "spacing_from_the_partners_first_layer_A": 3.49}, {"atoms": 6, "spacing_from_the_partners_first_layer_A": 4.45}], "pairs_across_the_interface": {"Al-C": {"shortest_A": 3.5}, "Cu-C": {"shortest_A": 4.48}}, "work_of_separation_J_m2": 0.35, "work_of_parting_one_layer_within_the_wire_J_m2": 2.4, "found_by": "learned potentials' searches over translations and the number of the wire's formula units, with the lowest forms relaxed in r²SCAN+rVV10. The orientation and termination were chosen, and the interface was kept sharp."}, "doubts": ["Some of these results are doubtful; see the notes after them."], "in_the_perfect_crystal": [{"form": "in place of Cu", "r²SCAN+rVV10": {"site_without_the_guest": {"neighbours": "2 Cu at a mean 2.39 Å and 8 Al at a mean 2.55 Å", "Voronoi_volume_A3": 12.0}, "guest_off_that_site_A": 0.78, "guest_to_neighbours_A": {"Cu": [2.58, 2.58], "Al": [2.64, 2.64, 2.7, 2.7, 2.88, 2.88, 3.08, 3.08]}, "guest_Voronoi_volume_A3": 16.0, "largest_move_of_the_host_A": 0.73}}], "at_the_interface": [{"form": "in place of Cu, 0.5 Å from the plane", "such_places_per_nm2": 1.86, "note": "The boundary slid or rebuilt around the guest, so this energy belongs to the cell's coverage and not to a lone atom.", "r²SCAN+rVV10": {"site_without_the_guest": {"neighbours": "1 Cu at a mean 2.45 Å and 8 Al at a mean 2.53 Å", "Voronoi_volume_A3": 13.4}, "guest_off_that_site_A": 3.16, "guest_to_neighbours_A": {"C": [2.57, 2.59, 2.61, 2.61, 2.61, 2.62], "Al": [2.8, 2.81, 2.98, 3.0, 3.1, 3.17], "Cu": [3.01]}, "guest_Voronoi_volume_A3": 17.5, "largest_move_of_the_host_A": 1.68, "segregation_energy_eV": -1.42}}, {"form": "in place of Cu, 2.3 Å from the plane", "such_places_per_nm2": 1.86, "r²SCAN+rVV10": {"site_without_the_guest": {"neighbours": "1 Cu at a mean 2.47 Å and 8 Al at a mean 2.54 Å", "Voronoi_volume_A3": 13.6}, "guest_off_that_site_A": 0.86, "guest_to_neighbours_A": {"Al": [2.76, 2.8, 2.82, 2.83, 2.84, 2.94, 3.01, 3.09, 3.12, 3.22], "Cu": [2.89, 3.6]}, "guest_Voronoi_volume_A3": 19.7, "largest_move_of_the_host_A": 1.34, "segregation_energy_eV": -1.25}}, {"form": "in place of Cu, 2.3 Å from the plane", "such_places_per_nm2": 1.86, "r²SCAN+rVV10": {"site_without_the_guest": {"neighbours": "1 Cu at a mean 2.45 Å and 8 Al at a mean 2.53 Å", "Voronoi_volume_A3": 13.4}, "guest_off_that_site_A": 0.91, "guest_to_neighbours_A": {"Al": [2.75, 2.79, 2.83, 2.83, 2.83, 2.93, 2.99, 3.1, 3.12, 3.25], "Cu": [2.89, 3.57]}, "guest_Voronoi_volume_A3": 19.7, "largest_move_of_the_host_A": 1.37, "segregation_energy_eV": -1.24}}, {"form": "in place of Cu, 2.3 Å from the plane", "such_places_per_nm2": 1.86, "r²SCAN+rVV10": {"site_without_the_guest": {"neighbours": "1 Cu at a mean 2.45 Å and 8 Al at a mean 2.53 Å", "Voronoi_volume_A3": 13.4}, "guest_off_that_site_A": 0.88, "guest_to_neighbours_A": {"Al": [2.76, 2.8, 2.83, 2.83, 2.84, 2.93, 3.0, 3.09, 3.12, 3.23], "Cu": [2.89, 3.6]}, "guest_Voronoi_volume_A3": 19.9, "largest_move_of_the_host_A": 1.35, "segregation_energy_eV": -1.21}}], "lowest_form": {"segregation_energy_eV": {"r²SCAN+rVV10": -1.25, "rev-vdW-DF2": -0.94, "RPBE+D4": -1.64}, "agreement": "The methods agree on the sign. In r²SCAN+rVV10, rev-vdW-DF2 and RPBE+D4 the interface binds the guest. They span 0.70 eV, or 43% of the largest."}, "cohesion": {"method": "The cell is parted between its two materials by 13 Å of vacuum, with a dipole correction, and relaxed. The change in the work of separation is the guest's energy on the faces less that in its lowest form at the interface (Rice and Wang's measure), so a positive one strengthens it and a negative one embrittles it. This is ideal brittle parting, with no plasticity, and it matters only as far as the guest gathers there. r²SCAN+rVV10 relaxed 3 of the potential's forms on the faces. The two materials stay joined at the cell's second interface.", "lab_check": "This sort missed its lab check, of the sign of a guest's effect on adhesion. With the guest in the lowest form that counted on either face, r²SCAN (in some cases r²SCAN+rVV10) had the right sign in 12 of 13 cases where it lowers a measured adhesion, and in 6 of 11 where it raises one (3 of 11 before we found values on oxides' faces unsound, and stopped counting them). With the guest kept on the wire's face those were 9 of 13 and 9 of 11. Most of the measurements are loose, and a bare face can be far more reactive than a real one.", "doubts": ["Some of these results are doubtful; see the notes after them."], "with_the_guest_on_the_face_of_the_wire": {"form": "in place of Cu, 0.5 Å beneath the outermost plane of the face of CuAl2, though open to the vacuum", "r²SCAN+rVV10": {"site_without_the_guest": {"neighbours": "1 Cu at a mean 2.45 Å and 8 Al at a mean 2.53 Å", "Voronoi_volume_A3": 13.6}, "guest_off_that_site_A": 0.97, "guest_to_neighbours_A": {"Al": [2.76, 2.83, 2.83, 2.85, 2.85, 2.96, 2.99, 3.06, 3.14, 3.29], "Cu": [2.94, 3.54]}, "largest_move_of_the_host_A": 1.47, "change_in_work_function_eV": 0.12, "segregation_energy_eV": -1.41}, "change_in_work_of_separation_eV_per_guest": {"r²SCAN+rVV10": -0.16, "rev-vdW-DF2": -0.11, "RPBE+D4": 0.0}, "at_this_coverage": {"r²SCAN+rVV10": {"J_m2": -0.02, "percent_of_the_clean_work": -6.8}}, "agreement": "In r²SCAN+rVV10 and rev-vdW-DF2 it lowers the work of this parting, which may not be the easiest. In RPBE+D4 the value is within 0.05 eV of zero. They span 0.16 eV, or 100% of the largest."}, "with_the_guest_on_the_face_of_the_other_material": "No form there counted, so there's no value, though that parting may be the easier one.", "notes_on_the_results": {"doubts": ["In RPBE+D4, on the faces, the program questioned a state or an energy (dispersion_reference_change)."]}}, "structure": {"about": "The lowest form at the interface, relaxed in r²SCAN+rVV10, in Å, from the guest outwards. The interface is normal to z.", "cell": [[5.99, 5.99, 0.0], [-11.981, 5.99, 0.0], [-0.42, -0.42, 19.72]], "atoms": "Zr 0.00 0.00 0.00; Al 1.81 0.34 -2.05; Al 1.49 -2.19 0.91; Al 1.18 2.10 1.47; Al -2.74 0.39 0.59; Al -1.61 1.41 -1.86; Cu -0.40 -0.55 -2.81; Al -1.16 -2.64 0.53; Al 2.98 0.04 0.38; Al -1.20 2.82 0.41; Al 0.57 -2.57 -1.67; Al -2.39 -1.46 -1.59; Cu 2.64 2.40 -0.44; Al 0.51 3.20 -1.72; C -0.07 -0.15 4.08; Al 3.50 -1.73 -1.76; C -0.47 1.24 4.09; C 1.33 -0.55 4.08; Cu -3.59 2.42 -0.45; C -1.07 -1.15 4.09; Al 0.48 1.49 -4.16; Cu 2.57 -3.78 -0.49; Cu 2.61 2.49 -2.89; C 0.53 2.25 4.06; Al 1.58 -1.58 -4.13; C 2.34 0.44 4.06; Al -4.48 -1.49 0.63; C -1.86 1.65 4.08; Al -4.46 0.30 -1.75; Al 0.54 -4.75 0.56; C -2.46 -0.75 4.09; C 1.73 -1.95 4.08; C 1.93 1.84 4.05; C -0.66 -2.55 4.09; Al -2.53 0.35 -4.16; Al -1.39 -2.59 -4.06; C -2.87 0.64 4.09; C 0.73 -2.95 4.09; Al 4.64 1.45 -1.66; Cu -3.56 2.38 -2.93; Al -2.55 4.33 -1.67; Cu -0.47 -0.59 -5.25; Cu 2.51 -3.66 -2.92; Cu 5.31 -0.65 -0.39; Al 4.59 -2.82 0.55; Al 3.53 0.40 -4.14; C 0.13 3.65 4.10; Al -1.48 3.33 -4.11; C 3.73 0.04 4.06; C -2.27 3.04 4.08; C -3.46 -1.75 4.09; C -1.66 -3.55 4.07; C 3.13 -2.35 4.08; Al -5.54 1.29 0.57; C 2.94 2.85 4.08; C -1.26 4.05 4.09; C 4.13 -1.35 4.07; C -4.26 1.05 4.09; C 1.13 -4.34 4.08; Al 0.47 -4.56 -4.10; Al -4.43 -1.56 -4.09; Cu 5.50 -0.62 -2.88; C 4.73 1.05 4.06; Cu 2.55 2.41 -5.29; C -3.66 3.44 4.08; C -4.86 -1.34 4.10; C 3.53 -3.75 4.09; Cu -6.54 -0.79 -0.44; C -4.66 2.44 4.08; C -5.26 0.05 4.09; Al 1.56 0.35 -6.48; Al 4.56 -2.67 -4.12; Al -5.60 3.31 -1.76; C 2.53 -4.75 4.09; Al -1.43 1.44 -6.48; Cu -3.49 2.40 -5.32; Cu 2.52 -3.61 -5.30; Al 0.47 -2.65 -6.46; Al -5.53 1.39 -4.11; C 5.52 -1.75 4.08; Al -2.52 -1.55 -6.47; Cu -6.48 -0.68 -2.88; Al 0.47 3.33 -6.47; C 6.12 0.64 4.07; C 0.85 0.72 7.37; C -0.54 1.14 7.35; C 1.26 -0.66 7.35; Al -4.46 4.41 -4.11; Al 3.46 -1.54 -6.47; C -4.06 4.84 4.08; C -1.54 0.14 7.37; C 0.26 -1.67 7.38; Al 7.40 -1.55 0.54; C -1.14 -1.26 7.42; Cu 5.51 -0.60 -5.29; Cu -0.50 -0.62 -7.67; Al -7.41 1.33 -1.72; C 6.53 -0.75 4.07; Al 7.54 0.26 -1.79; C -3.06 5.84 4.09; C -0.94 2.53 7.34; C -6.65 0.45 4.09; C -6.05 2.84 4.09; C 1.86 1.73 7.42; Al -4.43 0.34 -6.48; C 2.65 -1.06 7.35; C -2.94 0.53 7.36; C 0.65 -3.06 7.37; C -2.15 -2.27 7.37; Al 4.57 1.46 -6.50; C 1.45 3.13 7.38; C 0.06 3.52 7.37; C 3.26 1.33 7.37; C 3.65 -0.06 7.36; Al -2.52 4.44 -6.49; C -2.33 2.94 7.36; C 3.06 -2.45 7.37; C -3.94 -0.47 7.35; C -3.34 1.93 7.41; C -7.06 1.84 4.09; C -3.54 -1.86 7.35; Cu -6.48 -0.63 -5.28; C -1.74 -3.66 7.35; C -0.34 -4.06 7.34; Cu 2.49 2.38 -7.69; C 2.05 -3.46 7.43; Al -8.60 0.14 0.50; C -7.66 -0.55 4.09; Cu -3.46 2.40 -7.70; Cu 2.53 -3.58 -7.69; Al 0.43 1.40 -8.80; C -2.74 4.32 7.36; C 5.05 -0.46 7.41; C 4.45 -2.87 7.35; Al 1.54 -1.56 -8.81; C -4.74 2.34 7.39; C -5.33 -0.06 7.37; Al -5.52 3.35 -6.49; Al -2.55 0.34 -8.80; C 2.46 -4.86 7.41; Al -1.48 -2.69 -8.80; C 5.45 -1.87 7.39; C -5.74 1.33 7.35; Al -8.51 0.32 -4.11; Al 3.46 0.33 -8.80; Cu 5.52 -0.59 -7.69; Al -1.40 3.37 -8.81; C 6.06 0.54 7.36; C -4.13 4.73 7.35; C -5.13 3.73 7.36; Cu -0.98 -1.10 9.67; C -6.33 -1.07 7.43; Al -7.41 1.44 -6.46; Al 7.56 0.35 -6.48; Al -4.43 -1.58 -8.81; Cu -6.46 -0.59 -7.68; Cu 2.01 1.90 9.67; Al 4.58 -2.62 -8.81; C -7.13 1.73 7.35; C 7.44 0.13 7.36; Al -5.49 1.47 -8.81; Cu -3.84 2.01 9.66; Cu 2.14 -3.97 9.66; C -7.73 -0.66 7.41; Al -4.39 4.47 -8.81; Cu 5.13 -0.97 9.66; C -8.13 0.74 7.37; Al 6.49 1.47 -8.81; Cu -6.84 -0.98 9.66; Al -8.48 0.38 -8.81"}, "notes_on_the_results": {"doubts": ["A form at the interface that relaxed about 0.1 eV lower isn't counted, since in it the host slid or rebuilt.", "In RPBE+D4, at the interface, the program questioned a state or an energy (dispersion_reference_change)."]}, "run_times": ["r²SCAN+rVV10 stresses of the perfect crystal, for its lattice, in the DFT code (6 atoms): 122 s on 16 vCPUs (AMD EPYC).", "relaxations with the learned potential PET-MAD, which propose the guest's sites, 3 runs (96 to 170 atoms): 93 to 647 s each on 16 vCPUs (AMD EPYC, Intel Xeon).", "r²SCAN+rVV10 relaxation, 25 runs (96 to 170 atoms): 96 to 2,137 s each on 8 vCPUs (AMD EPYC, AMD EPYC 9755, Intel Xeon, Intel Xeon 6975P-C, Intel Xeon Platinum 8488C).", "r²SCAN+rVV10 single point, with a search for lower electronic states, in the DFT code, 2 runs (96 atoms): 404 to 566 s each on 8 vCPUs (Intel Xeon).", "rev-vdW-DF2 stresses of the perfect crystal, for its lattice, in the DFT code (6 atoms): 88 s on 16 vCPUs (AMD EPYC).", "rev-vdW-DF2 single point, with a search for lower electronic states, in the DFT code, 2 runs (96 atoms): 165 to 261 s each on 8 vCPUs (AMD EPYC, AMD EPYC 9755).", "RPBE+D4 stresses of the perfect crystal, for its lattice, in the DFT code (6 atoms): 64 s on 16 vCPUs (AMD EPYC).", "RPBE+D4 single point, with a search for lower electronic states, in the DFT code, 2 runs (96 atoms): 208 to 210 s each on 8 vCPUs (AMD EPYC, AMD EPYC 9755).", "r²SCAN+rVV10 single point, with a search for lower electronic states, in the DFT code, 2 runs (170 atoms): 30 to 40 s each on one H200.", "r²SCAN+rVV10 single point, with a search for lower electronic states, in the DFT code, 6 runs (170 atoms): 36 to 58 s each on one H100.", "rev-vdW-DF2 single point, with a search for lower electronic states, in the DFT code, 2 runs (170 atoms): 24 to 37 s each on one H100.", "rev-vdW-DF2 single point, with a search for lower electronic states, in the DFT code, 2 runs (170 atoms): 19 to 22 s each on one H200.", "RPBE+D4 single point, with a search for lower electronic states, in the DFT code, 2 runs (170 atoms): 31 to 40 s each on one H100.", "RPBE+D4 single point, with a search for lower electronic states, in the DFT code, 2 runs (170 atoms): 18 to 20 s each on one H200."]}